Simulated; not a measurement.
{"formula": "SmOs2", "space_group": "P6_3/mmc", "property": "optical response and colour of a metal", "method": {"name": "r²SCAN", "program": "our DFT code", "known_error": "In our tests on 21 metals, its reflectance near 633 nm missed the measured one by 4 percentage points in the median, but by 19 to 28 in copper, TiN and AuAl₂, and in an earlier test by 38 in VN."}, "notes": ["The spectrum is that of independent particles, without local fields or spin–orbit coupling. The free electrons' damping isn't calculated, but taken as 0.1 eV. The transitions between bands are smeared by 0.1 eV, and their lifetimes, which would smooth peaks and dips, are left out.", "A reflectance is a flat surface's at normal incidence, and the colour is that of its mirror reflection in daylight. They and ε are means over polarisations. The film is free-standing and has that mean ε, and the sunlight is AM1.5G. The sphere is far smaller than the wavelength, and a value for a range is a mean over photon energy.", "The 4f electrons of Sm are held in the core, so every transition from or to them is missing.", "The lowest plasmon is taken as the first energy at which ε₁ rises through zero with an ε₂ under 2, or under 5 if that zero is sharp. The strongest peak of energy loss can lie far higher. Over 8 eV ε₁ often grazes zero, so the plasmon can be many eV wide, and another zero could have counted. Its energy hasn't been tested against measurement.", "The remaining notes are on the crystal's structure and ground state.", "Sm is calculated as trivalent, with its 4f electrons held in the core, so their moment and levels are left out. Its PAW file is pslibrary's, regenerated with an added f projector that was set by agreement with VASP.", "The ground state's values with spin–orbit coupling are our DFT code's without it, plus the changes that VASP finds in r²SCAN, since our DFT code can't add it with our PAW files that hold 4f electrons in the core."], "caution": "The crystal's structure or ground state is in some doubt; see the notes after the results.", "structure": {"cell": {"a": 5.298, "c": 9.058}, "sites": [["Sm", "4f", "1/3", "2/3", 0.065], ["Os", "2a", 0, 0, 0], ["Os", "6h", 0.83, 0.66, 0.25]], "relaxed_in": "r²SCAN", "starting_structure": "a calculated one from the Materials Project"}, "values": {"unscreened_plasma_energy_of_free_electrons_eV": 4.01, "polarisation_of_plasmon_and_onset": "none, as they are those of the mean ε", "lowest_plasmon_eV": 15.22, "interband_onset_eV": null, "reflectance_percent": {"450 nm": 59, "550 nm": 61, "633 nm": 65, "650 nm": 65}, "permittivity_at_633_nm": {"ε1": -5.0, "ε2": 36}, "interband_ε2": {"0.5 eV": 68, "0.75 eV": 63, "1 eV": 51, "1.25 eV": 40, "1.5 eV": 39, "2 eV": 34, "3 eV": 20, "5 eV": 10}, "plasmonic_quality_−ε1/ε2_at_633_nm": 0.14, "colour_CIELAB": {"L*": 83, "a*": 3, "b*": 2, "C*": 4}, "sunlight_absorbed_by_an_opaque_piece_percent": 37, "daylight_through_a_10_nm_film_percent": 15, "width_of_hyperbolic_range_eV": 0.0, "absorption_of_a_small_sphere_in_water_um2_per_um3": {"400 to 700 nm": 11, "700 to 1350 nm": 3.4}, "mean_interband_ε2_from_800_to_2500_nm": 51}, "ground_state": {"method": "r²SCAN", "program": "our DFT code", "energy_above_hull_meV_per_atom": 0, "magnetic_order_without_4f_moments": "none"}, "notes_on_the_results": {"notes": ["The free electrons' plasma energy is 4.01 eV (4.0 across c and 4.1 along c). The mean ε₁ first rises through zero at 1.14 eV, but with an ε₂ of 44 that is too damped to count as a plasmon. The lowest zero that is sharp, or has little loss, is the plasmon at 15.22 eV.", "The mean ε₂ of the transitions between bands is already over 1 at 0.3 eV, the lowest energy that is looked at, so no onset is given. A clear window, in which it stays under 1 just above the plasmon, is looked for only where the plasmon lies under 5 eV.", "The absorption of a small sphere of it in water has no strong, clear peak between 0.5 and 5 eV, but rises to 53 μm² per μm³ by 5 eV. The sphere's plasmon needs ε₁ near −3.5 and a small ε₂.", "From 0.57 eV to 1.05 eV, ε₁ is negative for one polarisation and positive for another, and that is the widest of several such stretches. But to count as hyperbolic it has to be larger in size than ε₂ in both, and no such range is 0.05 eV wide. Within that stretch it comes nearest at 0.62 eV, where ε is −9.0 + 76i across c and 7.8 + 64i along c.", "The remaining notes are on the crystal's structure and ground state.", "Learned potentials relaxed some other structures of this formula and put them higher, and DFT didn't calculate them, so one may still be lower."]}, "run_times": {"this_property": ["Our DFT code, r²SCAN single point with independent-particle optics (12 atoms, 320 k-points, 125 empty bands): 30 min on 4 vCPUs (AMD EPYC)."]}}